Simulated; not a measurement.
{"series": "Wet etching by H₂O₂, as an oxidant, with 1 further water molecule: Si–SiH₃, with OH or SiH₃ on the centre", "what_changes": "the number of SiH₃ groups on the centre", "about": "These values are gathered from the members' own records, and the series may have further members that aren't given here. A pair of members is compared in the methods that have both. The methods disagree on it if two put it in opposite orders, each by more than any stated margin, and it's otherwise too close to tell if one is within that margin. Signs are counted likewise. A percentage is null where the mean size is within the margin. Agreement between methods doesn't show that they're right.", "quantities": [{"quantity": "the free-energy barrier at 25 °C, in kJ/mol, as the largest rise from the separate reactants, their complex or an intermediate", "methods_and_checks": ["Each cluster is a free molecule, whose name gives the bond that breaks after a dash, or as atoms 1 and 2 of its SMILES, and one step's rate isn't a film's etch rate. The functionals' values are def2-TZVPD single points by PySCF 2.15.1, in SMD water unless another continuum is named, on B3LYP-D4's structures, which a learned potential proposed, and with B3LYP-D4's vibrations. Any CCSD(T) is Psi4 1.11's DLPNO, with MP2's correction to the basis limit and ωB97M-V's solvation. The separate reactants are the cluster alone, and the etchant with its waters, each at 1 mol/L but for water, which is pure. Every method's barrier is along the path whose top is the lowest found by ωB97M-V, though it may start from a minimum beside that path, and every method's highest free energy is on that same path, which needn't be the lowest by the other methods. These calculations missed their check against measurements. ωB97M-V's barriers are 13 kJ/mol (17%) off on average for molecules in water, and order 49 of 53 clearly different pairs rightly, but its differences are about as far off as the measured ones are large. Against films' etch rates it's 27 kJ/mol (30%) off for Si, Ge and their compounds, and 44 (54%) too low for metals' oxides. It orders only 24 of 35 clear pairs of films rightly, and wrongly makes nitride faster than silica in dilute HF, and Ge slower than Si in H₂O₂.", "In our oxidations by peroxides, ωB97M-V is on average 14 kJ/mol (about 12% of the barrier) above CCSD(T) at 100 highest saddles whose O–O is over 1.7 Å, by up to 49, but on average level with it at 292 shorter ones. So a barrier with a long O–O is probably too high, and its choice between two mechanisms with unlike O–O lengths is unreliable.", "The products' complex is the lowest oxidised form that was found, which may lie further steps beyond the last saddle."], "members": [{"member": "Si(OH)₃–SiH₃", "note": "Oxidation in several steps.", "ωB97M-V": 107.7, "PBE0-D3(BJ)": 106.1, "LC-ωPBE-D3(BJ)": 117.3, "CCSD(T)": 115.7, "ωB97M-V in C-PCM": 111.7}, {"member": "Si(SiH₃)(OH)₂–SiH₃", "note": "Oxidation in several steps.", "ωB97M-V": 105.6, "PBE0-D3(BJ)": 106.3, "LC-ωPBE-D3(BJ)": 112.3, "ωB97M-V in C-PCM": 109.4}, {"member": "Si(SiH₃)₂(OH)–SiH₃", "note": "Oxidation in several steps.", "ωB97M-V": 123.0, "PBE0-D3(BJ)": 116.1, "LC-ωPBE-D3(BJ)": 142.6, "CCSD(T)": 127.3, "ωB97M-V in C-PCM": 126.2}]}, {"quantity": "the path's highest free energy above the separate reactants at 25 °C, in kJ/mol", "methods_and_checks": ["Each cluster is a free molecule, whose name gives the bond that breaks after a dash, or as atoms 1 and 2 of its SMILES, and one step's rate isn't a film's etch rate. The functionals' values are def2-TZVPD single points by PySCF 2.15.1, in SMD water unless another continuum is named, on B3LYP-D4's structures, which a learned potential proposed, and with B3LYP-D4's vibrations. Any CCSD(T) is Psi4 1.11's DLPNO, with MP2's correction to the basis limit and ωB97M-V's solvation. The separate reactants are the cluster alone, and the etchant with its waters, each at 1 mol/L but for water, which is pure. Every method's barrier is along the path whose top is the lowest found by ωB97M-V, though it may start from a minimum beside that path, and every method's highest free energy is on that same path, which needn't be the lowest by the other methods. These calculations missed their check against measurements. ωB97M-V's barriers are 13 kJ/mol (17%) off on average for molecules in water, and order 49 of 53 clearly different pairs rightly, but its differences are about as far off as the measured ones are large. Against films' etch rates it's 27 kJ/mol (30%) off for Si, Ge and their compounds, and 44 (54%) too low for metals' oxides. It orders only 24 of 35 clear pairs of films rightly, and wrongly makes nitride faster than silica in dilute HF, and Ge slower than Si in H₂O₂.", "In our oxidations by peroxides, ωB97M-V is on average 14 kJ/mol (about 12% of the barrier) above CCSD(T) at 100 highest saddles whose O–O is over 1.7 Å, by up to 49, but on average level with it at 292 shorter ones. So a barrier with a long O–O is probably too high, and its choice between two mechanisms with unlike O–O lengths is unreliable.", "The products' complex is the lowest oxidised form that was found, which may lie further steps beyond the last saddle."], "members": [{"member": "Si(OH)₃–SiH₃", "ωB97M-V": 107.7, "PBE0-D3(BJ)": 106.1, "LC-ωPBE-D3(BJ)": 117.3, "CCSD(T)": 115.7, "ωB97M-V in C-PCM": 111.7}, {"member": "Si(SiH₃)(OH)₂–SiH₃", "ωB97M-V": 105.6, "PBE0-D3(BJ)": 106.3, "LC-ωPBE-D3(BJ)": 112.3, "ωB97M-V in C-PCM": 109.4}, {"member": "Si(SiH₃)₂(OH)–SiH₃", "ωB97M-V": 123.0, "PBE0-D3(BJ)": 116.1, "LC-ωPBE-D3(BJ)": 142.6, "CCSD(T)": 127.3, "ωB97M-V in C-PCM": 126.2}]}, {"quantity": "the free energy of the whole reaction with the neutral reagent, between separate molecules with no explicit water at 25 °C, in kJ/mol", "methods_and_checks": ["Each cluster is a free molecule, whose name gives the bond that breaks after a dash, or as atoms 1 and 2 of its SMILES, and one step's rate isn't a film's etch rate. The functionals' values are def2-TZVPD single points by PySCF 2.15.1, in SMD water unless another continuum is named, on B3LYP-D4's structures, which a learned potential proposed, and with B3LYP-D4's vibrations. Any CCSD(T) is Psi4 1.11's DLPNO, with MP2's correction to the basis limit and ωB97M-V's solvation. The separate reactants are the cluster alone, and the etchant with its waters, each at 1 mol/L but for water, which is pure.", "Against eight measured equilibria, ωB97M-V's net reactions are 28 kJ/mol (109%) too favourable for the four in which HF replaces a borate's OH, and 6 (47%) off on average for the rest."], "members": [{"member": "Si(OH)₃–SiH₃", "ωB97M-V": -546.9, "PBE0-D3(BJ)": -521.1, "r²SCAN-D4": -536.5, "LC-ωPBE-D3(BJ)": -535.5, "CCSD(T)": -557.8, "ωB97M-V in C-PCM": -549.1}, {"member": "Si(SiH₃)(OH)₂–SiH₃", "ωB97M-V": -546.1, "PBE0-D3(BJ)": -519.1, "r²SCAN-D4": -534.9, "LC-ωPBE-D3(BJ)": -534.3, "CCSD(T)": -556.0, "ωB97M-V in C-PCM": -548.6}, {"member": "Si(SiH₃)₂(OH)–SiH₃", "ωB97M-V": -517.2, "PBE0-D3(BJ)": -489.3, "r²SCAN-D4": -503.6, "LC-ωPBE-D3(BJ)": -505.8, "CCSD(T)": -525.8, "ωB97M-V in C-PCM": -519.5}], "agreement": {"margin": 4.0, "all methods": {"on_each_member's_sign": {"agree": 3, "disagree": 0}, "on_each_pair's_order": {"agree": 2, "disagree": 0, "too_close_to_tell": 1}}, "PBE0-D3(BJ) against ωB97M-V": {"on_each_member's_sign": {"agree": 3, "disagree": 0}, "on_each_pair's_order": {"agree": 2, "disagree": 0, "too_close_to_tell": 1}, "mean_difference": 26.9, "mean_absolute_difference_as_percent_of_the_mean_size": 5.0, "mean_absolute_difference_in_changes_between_members_as_percent_of_their_mean_size": 7.1}, "r²SCAN-D4 against ωB97M-V": {"on_each_member's_sign": {"agree": 3, "disagree": 0}, "on_each_pair's_order": {"agree": 2, "disagree": 0, "too_close_to_tell": 1}, "mean_difference": 11.7, "mean_absolute_difference_as_percent_of_the_mean_size": 2.2, "mean_absolute_difference_in_changes_between_members_as_percent_of_their_mean_size": 10.8}, "LC-ωPBE-D3(BJ) against ωB97M-V": {"on_each_member's_sign": {"agree": 3, "disagree": 0}, "on_each_pair's_order": {"agree": 2, "disagree": 0, "too_close_to_tell": 1}, "mean_difference": 11.5, "mean_absolute_difference_as_percent_of_the_mean_size": 2.1, "mean_absolute_difference_in_changes_between_members_as_percent_of_their_mean_size": 1.3}, "CCSD(T) against ωB97M-V": {"on_each_member's_sign": {"agree": 3, "disagree": 0}, "on_each_pair's_order": {"agree": 2, "disagree": 0, "too_close_to_tell": 1}, "mean_difference": -9.8, "mean_absolute_difference_as_percent_of_the_mean_size": 1.8, "mean_absolute_difference_in_changes_between_members_as_percent_of_their_mean_size": 7.7}, "ωB97M-V in C-PCM against ωB97M-V": {"on_each_member's_sign": {"agree": 3, "disagree": 0}, "on_each_pair's_order": {"agree": 2, "disagree": 0, "too_close_to_tell": 1}, "mean_difference": -2.33, "mean_absolute_difference_as_percent_of_the_mean_size": 0.4, "mean_absolute_difference_in_changes_between_members_as_percent_of_their_mean_size": 1.0}}}]}